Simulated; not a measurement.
{"title": "On LiF(100), Sn(acac)₂ hands one acac to one Li atom, and leaves with one of the surface's halogen atoms", "sort": "barrier of a ligand exchange", "process": "A model of a step in thermal atomic layer etching. Materials and reagents are varied systematically, so this pair needn't be a known or workable etch.", "equation": "F* + Sn(acac)₂ → acac* + SnF(acac)", "notation": "A star marks what is bound to the surface. Each gas is the one written molecule, though some would condense or form dimers, as those of Al and Ga do strongly. acac is acetylacetonate.", "surface": "LiF(100). The reacting atom is one of the top Li atoms, chosen for its low coordination. It starts with 5 F as neighbours, of which no F is terminal. Only paths that hand the ligand to that atom were searched.", "series": [{"series": "On fluorides and fluorinated surfaces, Sn(acac)₂ hands one acac to a metal atom, and leaves with one of the surface's halogen atoms", "what_changes": "the surface", "here": "LiF(100)"}, {"series": "On LiF(100), a reagent hands one acac to one Li atom, and leaves with one of the surface's halogen atoms", "what_changes": "the reagent", "here": "Sn(acac)₂"}], "method": {"slab": "The slab was cut from the crystal, at r²SCAN+rVV10's lattice, as a stoichiometric and nonpolar one whose ending the learned potential PET-MAD chose. Both its sides were relaxed in r²SCAN+rVV10 before its lowest atoms were held. For this record DFT relaxed all but the 60 held atoms of the slab's 150 (Li₇₅F₇₅), in a periodic cell of 11.58 by 11.58 Å at 118° (1.18 nm²) that is 27.5 Å high.", "dft": "Plane-wave PAW DFT, with a cutoff of 570 eV (around which the plane waves fade out), the Γ point alone, Gaussian smearing of 0.02 eV and a dipole correction. Each gas is one molecule in a box, at the same cutoff. Structures were converged on r²SCAN+rVV10's own forces, to 0.03 eV/Å unless a doubt says otherwise, by our optimiser, in which a learned potential only chooses the next point. Each energy is then a single point with a search for lower electronic states, magnetic ones included. The values in HSE06-D3(BJ), rev-vdW-DF2, RPBE and ωB97M-V are such single points on r²SCAN+rVV10's structures, and not those methods' own minima or saddles. RPBE has no dispersion term, so can put a state that dispersion binds, as it does a large adsorbed molecule, far too high.", "search": "Paths were searched with the potential PET-MAD (PET-MAD-S 1.6, learned from r²SCAN without spin), with D3(BJ) added. From 64 choices of reacting atoms it relaxed 240 poses with the bonds half made, tried to climb from 48 of them to saddles, and drove the bonds from 30 other starts, and found 26 paths, repeats included. The choices were of these sorts: Sn goes to a bridging F of the same Li atom; Sn goes to a bridging F that isn't bonded to that Li atom. 2 of the lowest paths were then tried in the DFT run that was kept. The record gives one that runs downhill from the gas if there is one, and otherwise the lowest, preferring those without side reactions. A lower path, or another reaction altogether, may exist. Any barrier between the gas and the path's start wasn't searched for in DFT. Where a path's products lie above its saddle, it was ranked mostly by their energy in the potential. The potential also searched for deeper bound states, from about 30 starts in which the ligand had already passed. In r²SCAN+rVV10, none had a rise to the products over 0.1 eV above the path's largest.", "warnings": "The optimiser's points go through the program's interface for dynamics, which can warn of a trajectory's energy whenever the search jumps to an unrelated structure. A real change of electronic state at a given structure shows against its single point, and is then listed as a doubt."}, "known_errors": ["This sort missed our check against the temperatures at which chlorosilanes begin to exchange Cl for F on fluoride powders, which tests only an order. Over 14 cases, the path's highest point over the free reagent in r²SCAN+rVV10 put 16 of 22 like pairs (73%) in the measured order, where the mark was 75% and chance gives 50%. No other reagent or sort of surface was tested. Si(CH₃)₄, which doesn't react, lay above SiCl₄ on 5 of the 5 fluorides that have both values, where the mark was 5 of 6. No single step's measured barrier was found.", "A search with twice the effort and another seed led DFT to a highest saddle or a product over 0.1 eV lower in 8 of 28 repeated cases (by up to 1.19 eV), and to another sort of outcome in 3. On bare oxides alone, it found a lower one in 4 of 7. A finer k-mesh changed 14 cases' energies by 0.003 eV on average (0.4% of their mean size), and by at most 0.01.", "Molecules and crystals passed our check of the changes between like cases, against measured or tabulated enthalpies, which include the vibrations that these energies lack. r²SCAN+rVV10's mean errors, with their shares of the enthalpies' mean size, were 0.17 eV (5%) for 19 sublimations of halides, 0.10 eV (9%) for 13 gaseous dimers and adducts, 0.31 eV (33%) for 9 gas reactions that each exchange two to four F for Cl (half of it from InF₃ alone) and 0.33 eV (35%) for 4 reactions that form gaseous acetylacetonates. In the first two groups its values mostly lie above the enthalpies. On r²SCAN+rVV10's structures the four shares were 4, 8, 50 and 52% in HSE06-D3(BJ); 11, 10, 39 and 46% in rev-vdW-DF2; 43, 42, 41 and 53% in RPBE; 4, 5, 35 and 24% in ωB97M-V.", "Energies are electronic ones, extrapolated to no smearing, with no zero-point, thermal or entropy terms and no spin–orbit coupling. They hold for this slab and coverage, and the slab's size wasn't varied for this case."], "doubts": ["Some of these results are doubtful; see the notes after them."], "reacting_bonds": {"site_and_mechanism": "Sn goes to a bridging F that isn't bonded to that Li atom", "bonds_to_form": ["O152–Li52", "Sn151–F127"], "bonds_to_break": ["Sn151–O152", "Sn151–O158"], "bonds_free_to_break_or_stay": ["F127–Li47", "F127–Li49", "F127–Li58", "F127–Li59", "F127–Li61"]}, "outcome": "No saddle was found. The atoms were dragged into the product's bonding, and fell out of it when they were let go. So as far as it was followed, the step needs only the rise to the products apart. The rest of the way to the gas wasn't calculated.", "values": [{"quantity": "rise with no saddle", "definition": "The energy of the products apart less that of the adsorbed complex. r²SCAN+rVV10 found no saddle on the way. The other methods didn't test for one.", "eV": {"r²SCAN+rVV10": 1.81, "HSE06-D3(BJ)": 1.92, "rev-vdW-DF2": 1.52, "RPBE": 0.06, "ωB97M-V": 1.75}, "agreement": "The slab's 4 methods with dispersion span 0.40 eV, or 22% of r²SCAN+rVV10's value."}, {"quantity": "largest rise", "definition": "Each method's own largest rise from one state to a later one, between the reactants and the products, among the states that it calculated. In r²SCAN+rVV10 it's from the adsorbed complex to the products apart.", "eV": {"r²SCAN+rVV10": 1.81, "HSE06-D3(BJ)": 1.92, "rev-vdW-DF2": 1.52, "RPBE": 0.81, "ωB97M-V": 1.75}, "agreement": "The slab's 4 methods with dispersion span 0.40 eV, or 22% of r²SCAN+rVV10's value."}, {"quantity": "adsorption energy", "definition": "The energy of the adsorbed complex less that of the reactants apart. It's negative where the gas binds, before it reacts. Only places near the reacting sites were searched.", "eV": {"r²SCAN+rVV10": -1.0, "HSE06-D3(BJ)": -1.34, "rev-vdW-DF2": -0.73, "RPBE": 0.75, "ωB97M-V": -0.95}, "agreement": "The slab's 4 methods with dispersion agree on the sign, and span 0.61 eV, or 61% of r²SCAN+rVV10's value. RPBE, without dispersion, has the opposite sign to r²SCAN+rVV10."}, {"quantity": "reaction energy", "definition": "The energy of the products apart less that of the reactants apart. It's negative where the step releases energy. The surface after was relaxed from this path's end, and may not be in its lowest form.", "eV": {"r²SCAN+rVV10": 0.81, "HSE06-D3(BJ)": 0.58, "rev-vdW-DF2": 0.79, "RPBE": 0.81, "ωB97M-V": 0.79}, "agreement": "The slab's 4 methods with dispersion agree on the sign, and span 0.23 eV, or 28% of r²SCAN+rVV10's value. RPBE, without dispersion, has the same sign as r²SCAN+rVV10."}], "notes": ["Once the gas had left, the ligand moved to another atom, from Li52 to Li47, Li49, Li58 and Li61."], "states": {"about": "All of these are r²SCAN+rVV10's, unless a key names another method. An atom's number is its place in the cell, and a bonded neighbour is any atom within about 1.3 times the sum of the covalent radii, which at a saddle can be a mere contact. Energies count from the surface before the step, with any arriving gas far away. A slab's gap and edges are those of the whole thin slab at its k-points, surface states and underside included, so they aren't the material's own. Where a molecule has no bound empty level, its LUMO is a state of its box. The dipole is the whole cell's, and is positive where its positive end is on top. A bond is called parted once it's over a fifth longer than at first, so its atoms can still be bonded neighbours.", "in_order": [{"state": "the surface before the step", "is": "a minimum", "lengths_Å": {"F127–Li47": 1.99, "F127–Li49": 1.99, "F127–Li58": 1.98, "F127–Li59": 2.0, "F127–Li61": 1.99}, "bonded_neighbours_Å": {"Li47": "F106 1.95, F121 1.98, F130 1.99, F132 1.99, F127 1.99", "Li49": "F108 1.95, F127 1.99, F134 1.99, F121 1.99, F126 1.99", "Li52": "F110 1.95, F129 1.99, F124 1.99, F122 1.99, F123 1.99", "Li58": "F112 1.95, F127 1.98, F132 1.99, F122 1.99, F129 1.99", "Li59": "F112 1.99, F106 1.99, F114 1.99, F108 1.99, F88 2.00, F127 2.00", "Li61": "F114 1.95, F128 1.98, F127 1.99, F129 1.99, F134 1.99", "F127": "Li58 1.98, Li49 1.99, Li61 1.99, Li47 1.99, Li59 2.00"}, "bader_charges_e": {"Li47": 0.92, "Li49": 0.92, "Li52": 0.92, "Li58": 0.92, "Li59": 0.91, "Li61": 0.92, "F127": -0.91}, "gap_eV": {"r²SCAN+rVV10": 7.77, "HSE06-D3(BJ)": 8.75}, "band_edges_from_the_vacuum_eV": {"r²SCAN+rVV10": {"highest_filled": -8.18, "lowest_empty": -0.41}, "HSE06-D3(BJ)": {"highest_filled": -9.27, "lowest_empty": -0.53}}, "dipole_e_Å": -0.02}, {"state": "the arriving gas", "is": "a molecule of SnC₁₀H₁₄O₄", "lengths_Å": {"Sn151–O152": 2.26, "Sn151–O158": 2.15}, "bonded_neighbours_Å": {"Sn151": "O158 2.15, O172 2.15, O152 2.26, O166 2.26", "O152": "C153 1.26, Sn151 2.26", "O158": "C156 1.28, Sn151 2.15"}, "bader_charges_e": {"Sn151": 1.45, "O152": -1.24, "O158": -1.25}, "homo_lumo_gap_eV": {"r²SCAN+rVV10": 3.75, "HSE06-D3(BJ)": 4.62}}, {"state": "the adsorbed complex", "is": "a minimum off the path, the lowest that was found with the gas whole, which may lie at another site", "energy_eV": -1.0, "lengths_Å": {"Sn151–O152": 2.33, "Sn151–O158": 2.22, "O158–Li62": 2.19, "Sn151–Li53": 3.04}, "bonded_neighbours_Å": {"Li53": "F109 1.91, F121 1.93, F124 2.00, F126 2.00, F123 2.05", "Li62": "F128 1.99, F131 2.02, F123 2.03, F129 2.04, F113 2.11, O158 2.19", "Sn151": "O172 2.19, O158 2.22, O166 2.26, O152 2.33, F123 2.49", "O152": "C153 1.27, Sn151 2.33, Li52 2.34", "O158": "C156 1.29, Li62 2.19, Sn151 2.22"}, "bader_charges_e": {"Li53": 0.91, "Li62": 0.92, "Sn151": 1.48, "O152": -1.26, "O158": -1.27, "sum over the atoms from the gas": -0.02}, "gap_eV": {"r²SCAN+rVV10": 3.38, "HSE06-D3(BJ)": 4.22}, "dipole_e_Å": 0.36, "other_bonds_since_the_reactants": "Li56–O166, Li62–O158 and F123–Sn151 formed"}, {"state": "the path's start", "is": "a minimum", "energy_eV": -0.89, "lengths_Å": {"O152–Li52": 3.56, "Sn151–F127": 3.1, "Sn151–O152": 2.28, "Sn151–O158": 2.15, "F127–Li47": 1.99, "F127–Li49": 1.98, "F127–Li58": 2.0, "F127–Li59": 1.99, "F127–Li61": 2.0}, "other_bonds_since_the_reactants": "Li58–O158 and Li61–Sn151 formed"}, {"state": "the path's end", "is": "no minimum, but the point to which the atoms were dragged", "energy_eV": 0.18, "lengths_Å": {"O152–Li52": 1.98, "Sn151–F127": 2.25, "Sn151–O152": 3.41, "Sn151–O158": 2.66, "F127–Li47": 2.17, "F127–Li49": 2.16, "F127–Li58": 2.15, "F127–Li59": 2.53, "F127–Li61": 2.12}, "other_bonds_since_the_reactants": "Li58–O158 formed"}, {"state": "the surface after the step", "is": "a minimum", "lengths_Å": {"O152–Li52": 3.2}, "bonded_neighbours_Å": {"Li47": "F130 1.93, F132 1.96, F106 1.99, F121 2.01, O158 2.22", "Li49": "F126 1.93, F108 1.93, F121 2.00, F134 2.00, O158 2.20, C157 2.53", "Li52": "F122 1.96, F129 1.99, F110 1.99, F124 2.00, F123 2.02", "Li58": "O152 1.90, O158 2.21, F122 1.99, F132 2.04, F129 2.05, F112 2.37", "Li59": "F88 1.87, F112 1.92, F114 1.95, F106 1.95, F108 1.98", "Li61": "F128 1.93, F129 1.96, F114 1.99, F134 2.01, O158 2.22", "O152": "C153 1.24, Li58 1.90", "O158": "C156 1.31, Li49 2.20, Li58 2.21, Li61 2.22, Li47 2.22"}, "bader_charges_e": {"Li47": 0.92, "Li49": 0.91, "Li52": 0.92, "Li58": 0.91, "Li59": 0.91, "Li61": 0.92, "O152": -1.26, "O158": -1.35}, "gap_eV": {"r²SCAN+rVV10": 3.91, "HSE06-D3(BJ)": 4.76}, "band_edges_from_the_vacuum_eV": {"r²SCAN+rVV10": {"highest_filled": -5.44, "lowest_empty": -1.53}, "HSE06-D3(BJ)": {"highest_filled": -5.9, "lowest_empty": -1.14}}, "dipole_e_Å": 0.05, "other_bonds_since_the_reactants": "Li47–O158, Li49–C157, Li49–O158, Li58–O152, Li58–O158 and Li61–O158 formed, and Li58–F112 parted"}, {"state": "the leaving gas", "is": "a molecule of SnC₅H₇O₂F", "lengths_Å": {"Sn151–F127": 1.96}, "bonded_neighbours_Å": {"F127": "Sn151 1.96", "Sn151": "F127 1.96, O166 2.13, O172 2.13"}, "bader_charges_e": {"F127": -0.76, "Sn151": 1.44}, "homo_lumo_gap_eV": {"r²SCAN+rVV10": 3.84, "HSE06-D3(BJ)": 4.66}}]}, "structures": {"about": "Positions in Å of the reacting groups and the atoms that hold them, with the vacuum along +z. The minima and saddles are r²SCAN+rVV10's. The slab is periodic in its plane, so two bonded atoms may be printed a cell apart.", "the path's start": "Li47 9.87 1.01 13.96; Li49 7.16 0.34 13.97; Li52 11.25 -4.42 13.95; Li58 10.58 -1.68 14.04; Li59 8.87 -0.69 12.00; Li61 7.79 -2.40 13.86; F88 8.86 -0.68 9.99; F106 9.88 1.02 11.99; F108 7.16 0.34 11.98; F110 11.24 -4.43 11.99; F112 10.56 -1.70 11.99; F114 7.83 -2.39 11.96; F121 8.18 2.05 13.99; F122 12.29 -2.73 13.95; F123 10.23 -6.13 14.02; F124 12.95 -5.45 14.00; F126 5.45 1.37 14.00; F127 8.84 -0.70 13.99; F128 6.80 -4.09 13.97; F129 9.53 -3.41 13.99; F130 10.91 2.73 14.01; F132 11.60 0.03 13.97; F134 6.12 -1.36 13.96; Sn151 8.54 -2.11 16.73; O152 9.39 -4.22 16.98; C153 10.59 -4.56 17.17; C154 10.83 -6.02 17.45; C155 11.69 -3.68 17.12; C156 11.65 -2.37 16.68; C157 12.90 -1.54 16.71; O158 10.60 -1.76 16.23; H159 10.67 -6.56 16.51; H160 10.09 -6.38 18.16; H161 11.84 -6.22 17.81; H162 12.66 -4.08 17.39; H163 12.76 -0.63 16.13; H164 13.77 -2.09 16.36; H165 13.09 -1.24 17.75; O166 8.74 0.15 16.91; C167 9.52 0.77 17.68; C168 9.82 2.20 17.31; C169 10.12 0.22 18.83; C170 9.90 -1.06 19.32; C171 10.52 -1.48 20.62; O172 9.19 -1.98 18.77; H173 10.51 2.21 16.46; H174 10.27 2.76 18.13; H175 8.90 2.68 16.98; H176 10.76 0.87 19.42; H177 11.10 -0.68 21.08; H178 11.16 -2.34 20.45; H179 9.74 -1.79 21.31", "the surface after the step": "Li47 9.93 1.07 14.02; Li49 7.10 0.38 13.94; Li52 11.25 -4.40 13.96; Li58 10.65 -1.76 14.35; Li59 8.88 -0.70 11.84; Li61 7.82 -2.45 14.02; F88 8.85 -0.68 9.97; F106 9.86 0.99 12.03; F108 7.19 0.32 12.02; F110 11.24 -4.43 11.97; F112 10.52 -1.68 11.98; F114 7.86 -2.34 12.03; F121 8.18 2.06 13.98; F122 12.32 -2.75 13.88; F123 10.22 -6.14 13.98; F124 12.95 -5.46 13.98; F126 5.44 1.37 13.97; F128 6.80 -4.10 14.01; F129 9.52 -3.43 13.98; F130 10.90 2.74 14.01; F132 11.59 0.02 13.99; F134 6.12 -1.37 13.98; O152 11.08 -2.09 16.17; C153 10.46 -1.77 17.19; C154 11.01 -2.18 18.54; C155 9.24 -1.01 17.20; C156 8.53 -0.52 16.13; C157 7.28 0.27 16.46; O158 8.81 -0.65 14.86; H159 11.86 -2.83 18.40; H160 10.25 -2.68 19.13; H161 11.32 -1.29 19.09; H162 8.84 -0.80 18.18; H163 6.41 -0.23 16.03; H164 7.35 1.27 16.03; H165 7.13 0.37 17.53"}, "notes_on_the_results": {"doubts": ["Another proposed path, which might be lower, came to nothing in DFT. The path has a hump, at which no saddle was found.", "In the adsorbed complex the molecule comes within 2.5 Å of its periodic image, so the values are those of a crowded layer.", "The path was followed only to where the leaving halogen is still bonded to the surface, so a saddle may follow, and the rise may be larger."]}, "run_times": ["search for a molecule's low forms with the learned potential OrbMol-v2, 2 runs (16 to 29 atoms): 108 to 932 s each on 8 vCPUs (AMD EPYC).", "search for the step's paths with the learned potential PET-MAD and D3(BJ), 2 runs (179 atoms): 4,513 to 5,942 s each on 16 vCPUs (AMD EPYC).", "r²SCAN+rVV10 relaxation, with the learned potential PET-MAD choosing the steps, 11 runs (150 to 179 atoms): 31 to 812 s each on 16 vCPUs (AMD EPYC, AMD EPYC 9755, Intel Xeon, Intel Xeon 6975P-C, Intel Xeon Platinum 8259CL).", "r²SCAN+rVV10 single point, with a search for lower electronic states, 13 runs (150 to 179 atoms): 37 to 202 s each on 16 vCPUs (AMD EPYC, AMD EPYC 9755, Intel Xeon, Intel Xeon 6975P-C, Intel Xeon Platinum 8259CL).", "r²SCAN+rVV10 relaxation of a molecule in the DFT code, with the learned potential PET-MAD choosing the steps, 2 runs (29 atoms): 73 to 370 s each on 16 vCPUs (AMD EPYC).", "r²SCAN+rVV10 single point of a molecule in the DFT code, with a search for lower electronic states, 2 runs (29 atoms): 47 s each on 16 vCPUs (AMD EPYC).", "r²SCAN+rVV10 search for saddles and their ends in the DFT code, with the learned potential PET-MAD choosing the steps, 2 runs (179 atoms): 13,479 to 14,961 s each on 16 vCPUs (AMD EPYC, Intel Xeon 6975P-C).", "search for the lowest product with the learned potential PET-MAD and D3(BJ) (179 atoms): 401 s on 16 vCPUs (Intel Xeon).", "r²SCAN+rVV10 relaxation of a molecule in the DFT code, with the learned potential PET-MAD choosing the steps, 3 runs (16 atoms): 53 to 72 s each on 8 vCPUs (AMD EPYC, AMD EPYC 9755).", "r²SCAN+rVV10 single point of a molecule in the DFT code, with a search for lower electronic states, 4 runs (16 atoms): 53 to 74 s each on 8 vCPUs (AMD EPYC, AMD EPYC 9755).", "rev-vdW-DF2 single point of a molecule in the DFT code, with a search for lower electronic states, 2 runs (29 atoms): 32 to 41 s each on 16 vCPUs (AMD EPYC).", "RPBE single point of a molecule in the DFT code, with a search for lower electronic states, 2 runs (29 atoms): 17 to 22 s each on 16 vCPUs (AMD EPYC, Intel Xeon).", "HSE06-D3(BJ) single point of a molecule in the DFT code, with a search for lower electronic states, 4 runs (16 to 29 atoms): 10 to 19 s each on one H200.", "ωB97M-V single point of a molecule in the DFT code, with a search for lower electronic states, 2 runs (16 to 29 atoms): 19 to 26 s each on one H100.", "rev-vdW-DF2 single point of a molecule in the DFT code, with a search for lower electronic states, 2 runs (16 atoms): 34 to 44 s each on 8 vCPUs (AMD EPYC).", "RPBE single point of a molecule in the DFT code, with a search for lower electronic states, 2 runs (16 atoms): 20 to 27 s each on 8 vCPUs (AMD EPYC).", "rev-vdW-DF2 single point, with a search for lower electronic states, 4 runs (150 to 179 atoms): 28 to 82 s each on 16 vCPUs (AMD EPYC, AMD EPYC 9755, Intel Xeon, Intel Xeon 6975P-C).", "RPBE single point, with a search for lower electronic states, 4 runs (150 to 179 atoms): 17 to 50 s each on 16 vCPUs (AMD EPYC, AMD EPYC 9755).", "HSE06-D3(BJ) single point, with a search for lower electronic states (150 atoms): 21 s on one H200.", "ωB97M-V single point, with a search for lower electronic states (150 atoms): 25 s on one H200.", "HSE06-D3(BJ) single point, with a search for lower electronic states, 2 runs (163 to 179 atoms): 15 to 22 s each on one H100.", "ωB97M-V single point, with a search for lower electronic states, 2 runs (163 to 179 atoms): 26 to 38 s each on one H100.", "r²SCAN+rVV10 force constants by finite differences in the DFT code, 8 runs (29 to 179 atoms): 154 to 2,212 s each on 16 vCPUs (AMD EPYC, AMD EPYC 9755, Intel Xeon 6975P-C).", "r²SCAN+rVV10 force constants by finite differences in the DFT code (16 atoms): 93 s on 8 vCPUs (Intel Xeon).", "rev-vdW-DF2 single points on 2 structures in the DFT code, with a search for lower electronic states (179 atoms): 209 s on 16 vCPUs (AMD EPYC 9755).", "RPBE single points on 2 structures in the DFT code, with a search for lower electronic states (179 atoms): 93 s on 16 vCPUs (AMD EPYC 9755).", "HSE06-D3(BJ) single points on 2 structures in the DFT code, with a search for lower electronic states (179 atoms): 27 s on one H100.", "ωB97M-V single points on 2 structures in the DFT code, with a search for lower electronic states (179 atoms): 67 s on one H100.", "search for bound states with the learned potential PET-MAD and D3(BJ) (179 atoms): 556 s on 16 vCPUs (AMD EPYC).", "search for low forms with the learned potential PET-MAD and D3(BJ) (163 atoms): 3,276 s on 16 vCPUs (AMD EPYC).", "HSE06-D3(BJ) single point, with a search for lower electronic states (163 atoms): 199 s on 16 vCPUs (AMD EPYC).", "ωB97M-V single point, with a search for lower electronic states (163 atoms): 790 s on 16 vCPUs (Intel Xeon).", "r²SCAN+rVV10 relaxation of a molecule in the DFT code, with the learned potential OrbMol-v2 choosing the steps, 2 runs (16 to 29 atoms): 28 to 823 s each on 16 vCPUs (AMD EPYC).", "ωB97M-V single point of a molecule in the DFT code, with a search for lower electronic states, 2 runs (16 to 29 atoms): 23 to 29 s each on one H200."]}